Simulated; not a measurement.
{"formula": "Cs3La2CeTe6", "space_group": "C2/m", "property": "orbital make-up of the electronic states", "method": {"name": "r²SCAN+rVV10, with Löwdin's projections of the states", "program": "our DFT code", "known_error": "In our tests on 61 crystals, our DFT code and VASP agreed within 0.05 eV on a centre and 1 point on a share nine times in ten, but another choice of orbitals often changes a share by 10 to 60% of itself, and typically moves a centre by 0.1 eV, or by 0.3 for an early metal's d and 0.7 for a metal's p."}, "notes": ["Our DFT code projects the states on free atoms' orbitals, made orthogonal by Löwdin's method, and our own script averages over energy, so counts and shares are approximate.", "A shell's centre is the mean energy of the middle 80% of its filled states, over all its element's atoms, and its marks are the means around their 10% and 90% points. Its count includes its share of the bonds, so a formally empty shell has one too.", "Energies are from the valence-band top, and states are counted down to −12 eV, or −17 for Cs 5p, La 5d, Ce 5d, Te 5s and Te 5p. A shell may have gaps between its marks, so its centre is a mean and needn't be a level. Weight in a distant band can pull a mark far out, and the centre too.", "The shares of the highest filled and the lowest empty state are means over any states that are degenerate with them. Those within 0.3 eV can differ, since a flatter band nearby can outweigh that state.", "The rest of the states lies in shells that aren't named, such as most elements' outer s, or in no orbital, as between the atoms. Most metals' empty p shells aren't projected on, so their neighbours' counts and shares take in part of that weight.", "The empty d shell of Cs isn't projected on, so the other atoms' shares take in part of that weight.", "The d shells of La and Ce are wide enough to take in part of the neighbours' states, so their weight in the filled states can be too high.", "The f shell of La is empty in the free atom, so its count is mixed in from other states, and its weight in the filled states depends much on the projection.", "These states are calculated without spin–orbit coupling, which would split Ce 4f, Cs 5p and Te 5p.", "The remaining notes are on the crystal's structure and ground state.", "r²SCAN leaves the 4f electron of trivalent Ce at the Fermi level, which can make an insulator a metal. A partly filled 4f shell has several states in r²SCAN, and a calculation can end in one that is up to 0.1 eV per atom above the lowest.", "r²SCAN+rVV10 can choose the wrong magnetic order, or give one to a crystal that really has none."], "caution": "The crystal's structure or ground state is in some doubt; see the notes after the results.", "structure": {"cell": {"a": 8.167, "b": 14.145, "c": 9.261, "beta": 107.1}, "sites": [["Cs", "2a", 0, 0, 0], ["Cs", "4g", 0, 0.3326, 0], ["La", "4h", 0, 0.1666, 0.5], ["Ce", "2d", 0, 0.5, 0.5], ["Te", "4i", 0.2351, 0, 0.6983], ["Te", "8j", 0.2315, 0.3345, 0.6979]], "relaxed_in": "r²SCAN+rVV10", "starting_structure": "a calculated one from the Alexandria database"}, "values": {"filled_shells": {"Cs 5p": {"electrons_per_atom": 6.0, "centre_eV": -9.04, "lower_mark_eV": -9.4, "upper_mark_eV": -8.9}, "La 5d": {"electrons_per_atom": 1.8, "centre_eV": null, "lower_mark_eV": null, "upper_mark_eV": -1.6}, "La 4f": {"electrons_per_atom": 0.2, "centre_eV": -1.44, "lower_mark_eV": -3.4, "upper_mark_eV": -1.0}, "Ce 5d": {"electrons_per_atom": 1.7, "centre_eV": null, "lower_mark_eV": null, "upper_mark_eV": -1.7}, "Ce 4f": {"electrons_per_atom": 1.2, "centre_eV": -0.15, "lower_mark_eV": -1.4, "upper_mark_eV": 0.0}, "Te 5s": {"electrons_per_atom": 1.7, "centre_eV": -10.47, "lower_mark_eV": -10.7, "upper_mark_eV": -9.6}, "Te 5p": {"electrons_per_atom": 4.8, "centre_eV": -1.94, "lower_mark_eV": -2.8, "upper_mark_eV": -1.2}}, "shares_within_0.3_eV_of_the_valence_band_top_percent": {"Ce 4f": 100}, "shares_within_0.3_eV_of_the_conduction_band_bottom_percent": {"Ce 4f": 79, "La 5d": 10, "Ce 5d": 3, "Te 5p": 3, "La 4f": 1, "the rest": 5}, "shares_of_the_highest_filled_state_percent": {"Ce 4f": 100}, "shares_of_the_lowest_empty_state_percent": {"Ce 4f": 89, "La 5d": 7, "Te 5p": 1, "the rest": 2}, "other_spins_edge_below_the_valence_band_top_eV": 0.79, "other_spins_edge_above_the_conduction_band_bottom_eV": 0.07, "top_and_bottom_have_opposite_spins": false}, "ground_state": {"method": "r²SCAN+rVV10", "program": "our DFT code", "energy_above_hull_meV_per_atom": 0, "magnetic_order": "ferromagnetic", "kind_of_order_is_decided_in_this_method": false}, "notes_on_the_results": {"notes": ["Part of La 5d lies far down, among the s bands, which pull its lower mark down to −8.8 eV, and can pull its centre too, which comes out at −2.69 eV, so neither is given as a value.", "Part of Ce 5d lies far down, among the s bands, which pull its lower mark down to −8.9 eV, and can pull its centre too, which comes out at −2.69 eV, so neither is given as a value.", "The highest energy at which Cs 5p holds most of the states is −8.69 eV, and the next band begins 5.40 eV above that.", "The remaining notes are on the crystal's structure and ground state.", "The magnetic order is undecided, since the lowest states are too close to rank with confidence. The spins lie 8.2 Å or more apart and hardly couple, so they would be paramagnetic at all but the lowest temperatures.", "Beside the open 4f shell of trivalent Ce, the gap in r²SCAN+rVV10 usually opens at the 4f levels, and one of this size was typically a third of HSE06's in our tests."]}, "run_times": {"this_property": ["Our DFT code, r²SCAN+rVV10 single point with density of states (12 atoms, 48 k-points, 448-point k-mesh for the density of states, spin-polarised): 2.4 min on 16 vCPUs (Intel Xeon)."]}}